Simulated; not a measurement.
{"formula": "ScInO3", "space_group": "R-3", "property": "large polarons", "method": {"name": "r²SCAN, by Fröhlich's model and Feynman's solution of it, from the band masses, the Born charges and the vibrations at Γ", "program": "dft", "known_error": "In our tests on six simple semiconductors and halides, the electrons' coupling lay within 20% of the value that follows from measurements in five (listed by Devreese, arXiv:cond-mat/0004497) and was half of it in CuCl (whose measured phonon we took from memory), and holes, edges of d or f bands and compounds of Pb, Bi or Po weren't tested."}, "notes": ["Spin–orbit coupling is left out. Where an edge is made of the levels of In, other than s levels, it can change that carrier's mass severalfold, and the other values change with the mass.", "Masses are in electron masses, at the polar phonons' energy from each band edge, and α is the Fröhlich coupling. The model leaves out short-range forces, which can trap a carrier whatever its α.", "Here k is in the reciprocal vectors of the cell that is given.", "The remaining notes are on the crystal's structure and ground state.", "The gap in r²SCAN is typically 20 to 30% too narrow, by our tests."], "values": {"electron_frohlich_coupling": 1.5, "electron_polaron_binding_meV": 119, "electron_polaron_mass_m_e": 0.64, "hole_frohlich_coupling": 3.41, "hole_polaron_binding_meV": 279, "hole_polaron_mass_m_e": 6.8, "mean_longitudinal_polar_phonon_meV": 78}, "structure": {"cell": {"a": 5.418, "c": 14.408}, "sites": [["Sc", "6c", 0, 0, 0.1455], ["In", "6c", 0, 0, 0.3579], ["O", "18f", 0.0082, 0.3029, 0.7519]], "relaxed_in": "r²SCAN", "starting_structure": "a calculated one from the Open Quantum Materials Database"}, "ground_state": {"method": "r²SCAN", "program": "dft", "energy_above_hull_meV_per_atom": 37, "magnetic_order": "none"}, "notes_on_the_results": {"notes": ["ε∞ is 4.32 and ε₀ is 14.9, and 1/ε∞ − 1/ε₀, as a mean over directions, is 0.165. The longitudinal polar modes that screen most lie between 59 and 83 meV.", "Electrons, at Γ: the conductivity mass is 0.49, and α uses ⟨√m⟩² = 0.47. Summed over the polar modes, α is 1.50, and with a mean phonon of 78 meV the length √(ħ/2mω) is 10.2 Å. The polaron is bound by 119 meV, and its mass is 0.64.", "Holes, at a point near k = (0.51, −0.39, 0.09): the conductivity mass is 2.8, and α uses ⟨√m⟩² = 2.4. Summed over the polar modes, α is 3.41, and with a mean phonon of 78 meV the length √(ħ/2mω) is 4.5 Å. The polaron is bound by 279 meV, and its mass is 6.8. With the band's anisotropy, the coupling adds to the polaron's mass, to first order, as α = 4.09 would in a round band. By direction and band, the masses run from about 1.1 to 6.2 or more, so one mass stands for them only roughly. So heavy a carrier, with so short a length, may really be a small polaron, which this model doesn't describe. The band is no ellipsoid, and by a rough estimate its warping could change the polaron's mass by a tenth to a fifth.", "Each band within 0.12 eV of an edge is calculated out to 0.4 Å⁻¹ from it, and interpolated smoothly between the calculated directions. The conductivity mass is from the carriers' mean squared speed in those bands, by Boltzmann's weights. Their kT is set to two fifths of the phonons' energy, so that a parabolic band's current would be carried at that energy.", "For the coupling and the range of masses, a band is taken as a parabola in each direction, which understates α and the polaron's mass where it flattens further out. Where it doesn't reach the phonons' energy, the parabola is fitted where it comes nearest to that, and is rough. In the coupling, a split-off band counts by its Boltzmann factor at 300 K, or is left out if it's over 0.04 eV away and flat in some direction. A polaron's mass is the conductivity mass times the factor that Feynman's whole solution gives for the ellipsoid that best fits its band."]}, "run_times": {"this_property": ["r²SCAN DFPT Γ-point phonons, permittivity and Born charges with their ground state (10 atoms, 98 k-points, further k-points of its own for the field's response): 34 s on 4 vCPUs (Intel Xeon Platinum 8488C).", "r²SCAN single point with band energies, 3 runs (10 atoms, 98 k-points): from 6 s (bands at 1 k-point) to 24 s (bands at 393 k-points) on 4 vCPUs, summing to 38 s.", "r²SCAN single point with band energies (10 atoms, 98 k-points, bands at 393 k-points): 12 s on 16 vCPUs (AMD EPYC).", "Together these used 8.0 vCPU-minutes."]}}